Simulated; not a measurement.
{"formula": "Mg2Co3Si", "space_group": "P6_3/mmc", "property": "magnetocrystalline anisotropy and orbital moments", "method": {"name": "r²SCAN with spin–orbit coupling, in the projected form, by second variation, summed by tetrahedra, without the spins' canting", "program": "dft", "known_error": "On 20 ferromagnetic metals in our tests, given their measured structures and orders, it had the measured easy direction for 16 and the anisotropy constant within a factor of two for 10, but another order can reverse its sign. r²SCAN has no unique form for spins that can tilt. On 60 random magnets with small cells, in the DFT code but with smearing, older PAW data and coarser k-meshes, the spin–orbit part in its multicollinear form, which we trust less, differed from the projected form's by a median of 21%, and had the other sign for 6."}, "notes": ["The anisotropy is for 0 K, and includes the dipolar energy. We haven't tested the orbital moments against measurements.", "The remaining notes are on the crystal's structure and ground state.", "r²SCAN can give a metal moments that are too large, or that the real one lacks, and can choose the wrong order."], "structure": {"cell": {"a": 4.872, "c": 7.718}, "sites": [["Mg", "4f", "1/3", "2/3", 0.0643], ["Co", "6h", 0.8291, 0.6582, 0.25], ["Si", "2a", 0, 0, 0]], "relaxed_in": "r²SCAN", "starting_structure": "a calculated one from the Alexandria database"}, "values": {"anisotropy_constant_MJ_per_m3": 2.01, "anisotropy_energy_meV_per_magnetic_atom": 0.33, "easy_axis": "c", "direction_is_clear_of_the_k_point_error": true, "orbital_moments_μB": {"spins along c": {"Co": 0.09}, "spins along a": {"Co": 0.064}}}, "ground_state": {"method": "r²SCAN", "program": "dft", "energy_above_hull_meV_per_atom": 0, "magnetic_order": "antiferromagnetic"}, "notes_on_the_results": {"notes": ["In the calculated order, spins are parallel out to 2.50 Å, and opposed in all of the Co–Co pairs at 4.12 Å and in none at 4.22 Å. The real crystal's pattern can be another.", "Spin–orbit coupling is added to the collinear state by second variation. In r²SCAN the spin moments within atomic spheres are Co 1.69 and −1.57 μB.", "The easy axis is c. Spins at right angles to it, along a, cost 0.333 meV per magnetic atom more, so K = 2.01 MJ/m³, to within about 0.07 from the k-points and how they are summed.", "In meV per magnetic atom, the energy along a less that along c is made of +0.387 from spin–orbit coupling in second variation with smearing, −0.006 from removing the smearing and −0.049 from the dipolar fields between the atoms (without a sample's shape). Half the change in each element's spin–orbit energy is Mg −0.001, Co +0.390, Si −0.004. That splits what two elements cause together equally between them, and would add up to the first part if second order were exact.", "Orbital moments are means over a site's atoms, projected on orthogonalised (Löwdin) atomic orbitals, in second variation, and positive where parallel to the atom's spin.", "The dipolar part is summed over the spin density of the run without spin–orbit coupling. It leaves out each atom's field on itself, taking an atom to be all the points that lie nearest to it. With touching spheres as the atoms, it would be −0.048 meV per magnetic atom, in place of −0.049.", "In its projected form, r²SCAN sees the spin density only along the direction that is being tested, so a tilt of the spins away from that direction has no exchange field. Symmetry lets the spins cant when they lie along some of these directions. The projected form leaves out the energy of that canting, which can exceed the whole anisotropy, and reverse its sign.", "The finest k-mesh has 2,560 points. The directions' energies are summed on it by tetrahedra, which have no smearing but converge more slowly with the k-mesh. The density, the spin and orbital moments and the elements' shares have a Gaussian smearing of 0.1 eV. The PAW data and the cutoff, of 561 eV, are the defaults of the DFT code."]}, "run_times": {"this_property": ["r²SCAN single point (12 atoms, 320 k-points, spin-polarised): 2.5 min on 4 vCPUs (Intel Xeon).", "NumPy and SciPy, dipolar sum over the spin density: 12 s on 4 vCPUs (Intel Xeon).", "r²SCAN single point with force-theorem magnetic anisotropy, continued from the converged state (12 atoms, 320 k-points, 2,560-point k-mesh for the non-self-consistent bands, spin-polarised): 10 min on 4 vCPUs (Intel Xeon).", "Together these used 53 vCPU-minutes."]}}